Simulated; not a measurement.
{"formula": "Ba2ThS4", "space_group": "Pbam", "property": "effective masses", "method": {"name": "r²SCAN+rVV10 without spin–orbit coupling or phonons, as the bare bands' conductivity masses, averaged over each edge's carriers at 300 K", "program": "The DFT code and BoltzTraP2 26.3.1", "known_error": "We have no test on the bands of thorium, whose masses depend strongly on the functional."}, "notes": ["A carrier's mass is the harmonic mean over directions.", "The distance to the next band is the least at one k-point, among the states within 0.1 eV of the edge.", "In reality an actinide's 5f bands are much changed by spin–orbit coupling and by correlation, which are left out, so the figures for any edge that is made of them are only a rough guide.", "Coordinates of k are in the reciprocal axes of the conventional cell.", "The remaining notes are on the crystal's structure and ground state.", "The gap in r²SCAN+rVV10 is typically 20 to 30% too narrow, by our tests."], "caution": "Some of these results are doubtful; see the notes after them.", "values": {"electron_mass_mₑ": 0.73, "electron_masses_by_direction_mₑ": {"along c": 0.55, "along a": 0.78, "along b": 1.0}, "electron_density_of_states_mass_mₑ": 0.74, "effective_density_of_conduction_states_at_300_K_per_cm3": 1.6e+19, "conduction_bottom_at": "Γ", "distance_to_the_next_conduction_band_eV": 0.3, "hole_mass_mₑ": 2.3, "hole_masses_by_direction_mₑ": {"along b": 1.8, "along c": 2.5, "along a": 3.1}, "hole_density_of_states_mass_mₑ": 3.0, "effective_density_of_valence_states_at_300_K_per_cm3": 1.3e+20, "valence_top_at": "zone-boundary point k = (0, 0, 0.5)", "distance_to_the_next_valence_band_eV": 0.0}, "structure": {"cell": {"a": 7.735, "b": 12.55, "c": 4.379}, "sites": [["Ba", "4g", 0.0788, 0.3186, 0], ["Th", "2b", 0, 0, 0.5], ["S", "4g", 0.2219, 0.0494, 0], ["S", "4h", 0.1364, 0.7992, 0.5]], "relaxed_in": "r²SCAN+rVV10", "starting_structure": "a calculated one from the Alexandria database"}, "ground_state": {"method": "r²SCAN+rVV10", "program": "dft", "energy_above_hull_meV_per_atom": 14, "magnetic_order": "none"}, "notes_on_the_results": {"notes": ["HSE06 puts the valence top at Γ, so the holes' masses may differ from these."]}, "run_times": {"this_property": ["r²SCAN+rVV10 single point with band energies, 6 runs (14 atoms, 30 k-points): from 8 s (bands at 36 k-points) to 1.7 min (bands at 251 k-points) on 16 vCPUs (Intel Xeon), summing to 3.4 min.", "BoltzTraP2, band interpolation and Boltzmann transport (14 atoms, 8 bands, 529 irreducible k-points): 10 s on 4 vCPUs (AMD EPYC).", "Together these used 55 vCPU-minutes."]}}